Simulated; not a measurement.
{"formula": "NaLa(CO3)2", "space_group": "Pmc2_1", "property": "orbital make-up of the electronic states", "method": {"name": "r²SCAN, with Löwdin's projections of the states", "program": "our DFT code", "known_error": "In our tests on 61 crystals, our DFT code and VASP agreed within 0.05 eV on a centre and 1 point on a share nine times in ten, but another choice of orbitals often changes a share by 10 to 60% of itself, and typically moves a centre by 0.1 eV, or by 0.3 for an early metal's d and 0.7 for a metal's p."}, "notes": ["Our DFT code projects the states on free atoms' orbitals, made orthogonal by Löwdin's method, and our own script averages over energy, so counts and shares are approximate.", "A shell's centre is the mean energy of the middle 80% of its filled states, over all its element's atoms, and its marks are the means around their 10% and 90% points. Its count includes its share of the bonds, so a formally empty shell has one too.", "What a shell has below the lowest energy that is counted, as in the 2s bands of N, O and F, is left out, so its count can be short.", "Energies are from the valence-band top, and states are counted down to −12 eV. A shell may have gaps between its marks, so its centre is a mean and needn't be a level. Weight in a distant band can pull a mark far out, and the centre too.", "The shares of the highest filled and the lowest empty state are means over any states that are degenerate with them. Those within 0.3 eV can differ, since a flatter band nearby can outweigh that state.", "The rest of the states lies in shells that aren't named, such as most elements' outer s, or in no orbital, as between the atoms. Most metals' empty p shells aren't projected on, so their neighbours' counts and shares take in part of that weight.", "The d shell of La is wide enough to take in part of the neighbours' states, so its weight in the filled states can be too high.", "The f shell of La is empty in the free atom, so its count is mixed in from other states, and its weight in the filled states depends much on the projection.", "r²SCAN puts the empty f levels of La too low, so their share of the lowest empty states can be too high.", "The remaining notes are on the crystal's structure and ground state.", "The gap in r²SCAN is typically 20 to 30% too narrow, by our tests."], "values": {"filled_shells": {"La 5d": {"electrons_per_atom": 1.1, "centre_eV": -3.7, "lower_mark_eV": -7.3, "upper_mark_eV": -1.0}, "La 4f": {"electrons_per_atom": 0.2, "centre_eV": -2.25, "lower_mark_eV": -6.4, "upper_mark_eV": -0.3}, "C 2p": {"electrons_per_atom": 1.4, "centre_eV": -5.91, "lower_mark_eV": -6.5, "upper_mark_eV": -5.4}, "O 2p": {"electrons_per_atom": 4.7, "centre_eV": -3.07, "lower_mark_eV": -6.9, "upper_mark_eV": -0.8}}, "shares_within_0.3_eV_of_the_valence_band_top_percent": {"O 2p": 95, "La 5d": 2, "La 4f": 2, "the rest": 1}, "shares_within_0.3_eV_of_the_conduction_band_bottom_percent": {"La 4f": 95, "C 2p": 2, "La 5d": 2, "O 2p": 1, "the rest": 1}, "shares_of_the_highest_filled_state_percent": {"O 2p": 97, "La 4f": 2, "La 5d": 1, "the rest": 1}, "shares_of_the_lowest_empty_state_percent": {"La 4f": 84, "La 5d": 6, "C 2p": 4, "O 2p": 1, "the rest": 5}}, "structure": {"cell": {"a": 5.171, "b": 6.439, "c": 7.188}, "sites": [["Na", "2a", 0, 0.0231, 0], ["La", "2b", 0.5, 0.365, 0.2986], ["C", "2a", 0, 0.4675, 0.969], ["C", "2b", 0.5, 0.0863, 0.7161], ["O", "2a", 0, 0.3557, 0.3866], ["O", "2b", 0.5, 0.2673, 0.6385], ["O", "4c", 0.2174, 0.3788, 0.0049], ["O", "4c", 0.288, 0.0081, 0.2527]], "relaxed_in": "r²SCAN", "starting_structure": "a calculated one from the Materials Project"}, "ground_state": {"method": "r²SCAN", "program": "our DFT code", "energy_above_hull_meV_per_atom": 0, "magnetic_order": "none"}, "run_times": {"this_property": ["Our DFT code, r²SCAN single point with density of states (20 atoms, 80 k-points, 792-point k-mesh for the density of states): 45 s on 16 vCPUs (AMD EPYC)."]}}